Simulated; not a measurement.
{"formula": "BaPdSi3", "space_group": "I4mm", "property": "surface energy and work function", "of": {"face": "(0 0 1)", "terminations": ["half a plane of Ba, with Si at 1.17 Å beneath it as cut", "half a plane of Ba, with Pd at 1.51 Å beneath it as cut"]}, "method": {"name": "r²SCAN on a slab", "program": "dft", "known_error": "In our r²SCAN tests, work functions were 0.2 eV too low on average and up to 0.7 (37 faces of 16 crystals), and five elements' mean surface energies within 21% of measurement; compounds' are untested."}, "notes": ["The surface stress is rough: in our test on one face of a metal, it went from 0.8 to 1.9 N/m with the mesh and the thickness.", "The cut leaves half of one plane on each side, and a face that ends in a whole plane can have very different values.", "The cut breaks 30.9 Ba–Si (3.33 to 3.42 Å), 10.3 Ba–Pd (3.46 Å) and 5.1 Pd–Si (2.68 Å) bonds per nm², for the two new faces together.", "The slab's two sides differ, so its energy and stress are their means, and any pair of numbers is in the order of the terminations.", "The slab is bare and stoichiometric. A learned potential (PET-OMat) chose its cut and starting positions, from which r²SCAN relaxed it, with its middle held. A reconstruction may have been missed, and no other thickness was tried."], "values": {"mean_surface_energy_J_per_m2": 0.92, "work_function_eV": [1.98, 1.55], "mean_tensile_surface_stress_averaged_over_directions_N_per_m": 0.5, "outer_atoms_move_out_from_slab_middle_A": [{"Ba": -0.1}, {"Ba": -0.23}]}, "structure": {"cell": {"a": 4.408, "c": 10.272}, "sites": [["Ba", "2a", 0, 0, 0], ["Pd", "2a", 0, 0, 0.3532], ["Si", "2a", 0, 0, 0.6144], ["Si", "4b", 0, 0.5, 0.2455]], "relaxed_in": "r²SCAN", "starting_structure": "a calculated one from the Materials Project", "slab": {"atoms": 30, "thickness_A": 15.4, "surface_cell": {"a": 6.23, "b": 6.23, "gamma": 90.0}}}, "ground_state": {"method": "r²SCAN", "program": "dft", "energy_above_hull_meV_per_atom": 28, "magnetic_order": "none"}, "notes_on_the_results": {"notes": ["Another cut of this face gives 0.94 J/m², as the mean of its two sides."]}, "run_times": {"this_property": ["The learned potential PET-OMat, first guess at the structure, which DFT may not use (5 atoms): 9 s on 4 vCPUs (AMD EPYC).", "The learned potential PET-OMat, screening and relaxations of candidate slabs, 4 runs (at most 112 atoms): from 20 s (1 face) to 1.9 min (12 faces) on 16 vCPUs (Intel Xeon), summing to 3.3 min.", "r²SCAN relaxation in a fixed cell, 5 runs (cell with vacuum): from 15 s (15 atoms, 81 k-points, 4 steps) to 86 s (40 atoms, 30 k-points, 5 steps) on 16 vCPUs (AMD EPYC), summing to 3.9 min.", "r²SCAN single point, 6 runs: from 30 s (10 atoms, 1,053 k-points) to 80 s (40 atoms, 63 k-points, cell with vacuum) on 16 vCPUs (AMD EPYC), summing to 4.5 min.", "r²SCAN single point, 4 runs: from 19 s (5 atoms, 13×13×13 k-mesh) to 80 s (5 atoms, 2,704 k-points) on 4 vCPUs (AMD EPYC), summing to 3.6 min.", "Together these used 3.4 vCPU-hours.", "These runs were for 5 cuts of its faces together."]}}